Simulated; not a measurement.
{"formula": "NaScS2", "space_group": "R-3m", "property": "Seebeck coefficient against doping and temperature", "of": {"carriers": "holes"}, "method": {"name": "Boltzmann equation at a constant relaxation time, on HSE06's bands with spin–orbit coupling, as our own script fitted them to its levels and r²SCAN's", "program": "The DFT code and BoltzTraP2 26.3.1", "known_error": "In our only tests with gaps over 1 eV in r²SCAN, on three oxides and TiCoSb, whose gaps reach 2.2 eV, it fell short of all 14 measured coefficients, typically by a third."}, "notes": ["BoltzTraP2 interpolated the bands from 260 k-points that symmetry leaves distinct, and misses further points near the edges by about 1 meV.", "Each mass is that of one parabolic band with as many holes and the same conductivity or Seebeck coefficient.", "While one sign of carrier conducts, the coefficient depends on how the relaxation time changes with energy, and not on its length. The second set of values has scattering in proportion to the density of states, which in doped crystals missed measurements by more, nearly always falling short, and sometimes had the wrong sign.", "The highest power factor is sought among the dopings of 10¹⁷ to 10²¹ per cm³ that give the coefficient the carriers' own sign, and leave the Fermi level within 0.5 eV of the gap.", "Doping only moves the Fermi level in the static crystal's bands, which is crude at 10²¹ per cm³. Phonon drag and polarons are left out, and whether the crystal can be so doped or so heated isn't calculated.", "The remaining notes are on the crystal's structure and ground state.", "The gap in r²SCAN is typically 20 to 30% too narrow, by our tests."], "caution": "Some of these results are doubtful; see the notes after them.", "values": {"net_doping_per_cm3": [1e+18, 1e+19, 1e+20, 1e+21], "seebeck_coefficient_microvolt_per_K": {"300 K": [514, 322, 164, 45], "600 K": [637, 440, 252, 92], "900 K": [697, 500, 305, 132]}, "seebeck_coefficient_with_scattering_by_density_of_states_microvolt_per_K": {"300 K": [415, 225, 85, 24], "600 K": [546, 350, 174, 48], "900 K": [617, 420, 231, 77]}, "seebeck_coefficient_by_axis_microvolt_per_K": {"a": {"300 K": [515, 323, 166, 44], "600 K": [638, 440, 251, 86], "900 K": [694, 496, 301, 124]}, "c": {"300 K": [491, 297, 127, 98], "600 K": [629, 433, 255, 206], "900 K": [769, 572, 385, 239]}}, "conductivity_over_relaxation_time_1e18_per_ohm_m_s": {"300 K": [0.037, 0.37, 3.4, 31], "600 K": [0.033, 0.33, 3.2, 29], "900 K": [0.031, 0.31, 3.0, 27]}, "conductivity_over_relaxation_time_by_axis_1e18_per_ohm_m_s": {"a": {"300 K": [0.054, 0.53, 4.9, 45], "600 K": [0.048, 0.48, 4.7, 41], "900 K": [0.044, 0.44, 4.3, 38]}, "c": {"300 K": [0.0054, 0.053, 0.44, 2.1], "600 K": [0.0039, 0.038, 0.35, 3.7], "900 K": [0.0041, 0.041, 0.41, 5.2]}}, "fermi_level_below_the_valence_band_top_eV": {"300 K": [-0.08, -0.02, 0.06, 0.23], "600 K": [-0.24, -0.12, 0.01, 0.22], "900 K": [-0.42, -0.24, -0.05, 0.19]}, "conductivity_mass_in_electron_masses": {"300 K": [0.75, 0.76, 0.82, 0.92], "600 K": [0.85, 0.85, 0.87, 0.98], "900 K": [0.92, 0.92, 0.94, 1.0]}, "seebeck_mass_in_electron_masses": {"300 K": [1.2, 1.2, 1.5, 1.5], "600 K": [1.5, 1.5, 1.6, 1.6], "900 K": [1.6, 1.6, 1.6, 1.7]}, "highest_power_factor_over_relaxation_time_1e10_W_per_m_K2_s": {"300 K": 11, "600 K": 28, "900 K": 47}, "doping_at_that_power_factor_per_cm3": {"300 K": 3e+20, "600 K": 4e+20, "900 K": 8e+20}, "seebeck_coefficient_at_that_power_factor_microvolt_per_K": {"300 K": 109, "600 K": 145, "900 K": 149}, "gap_of_these_bands_eV": 2.7}, "structure": {"cell": {"a": 3.76, "c": 19.697}, "sites": [["Na", "3a", 0, 0, 0], ["Sc", "3b", 0, 0, 0.5], ["S", "6c", 0, 0, 0.2391]], "relaxed_in": "r²SCAN", "starting_structure": "a calculated one from the Materials Project"}, "ground_state": {"method": "r²SCAN", "program": "dft", "energy_above_hull_meV_per_atom": 0, "magnetic_order": "none"}, "notes_on_the_results": {"notes": ["The bands are r²SCAN's, corrected by a fit to HSE06's own levels at 58 k-points. Near the edges the fit misses a point that is left out of it by about 1 meV, on average.", "The bands have a gap of 2.70 eV, against a gap of 2.03 eV in r²SCAN with spin–orbit coupling.", "Within 0.3 eV of their top, the valence bands have maxima at Γ (one valley) and at Γ (one valley, 0.07 eV lower).", "The values without an axis are for grains of all orientations side by side. It can conduct under 5% as well along c as it does at best, so the coefficient there is of little use."]}, "run_times": {"this_property": ["r²SCAN+SOC single point with band energies, 4 runs (4 atoms, 108 k-points): from 10 s (bands at 10 k-points) to 18 s (bands at 70 k-points) on 4 vCPUs (Intel Xeon), summing to 50 s.", "r²SCAN+SOC single point with band energies (4 atoms, 108 k-points, bands at 161 k-points): 9 s on 16 vCPUs (Intel Xeon).", "Gaussian-process model of a hybrid's correction to the bands, 3 runs: 1 to 2 s each on 4 vCPUs (AMD EPYC), summing to 5 s.", "HSE06+SOC single point with band energies, 2 runs (4 atoms, 64 k-points, light settings): 52 s (bands at 28 k-points) and 52 s (bands at 20 k-points) on 16 vCPUs (Intel Xeon).", "BoltzTraP2, band interpolation and Boltzmann transport (4 atoms, 5 bands, 260 irreducible k-points): 8 s on 4 vCPUs (AMD EPYC).", "BoltzTraP2, band interpolation and search for valleys (4 atoms, 5 bands, 260 irreducible k-points): 5 s on 4 vCPUs (AMD EPYC).", "Together these used 35 vCPU-minutes."]}}